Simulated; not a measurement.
{"formula": "Ba2CaTeO6", "space_group": "Fm-3m", "property": "point defect", "of": {"defect": "Ca vacancy"}, "method": {"name": "HSE06 supercell at one k-point, with the atoms held where r²SCAN left them after a search in PBEsol, and corrected for its size", "program": "VASP 6.6.1, with our DFT code for the band gap and the permittivities, and pydefect 0.10.1 for the correction", "known_error": "This sort of defect wasn't checked systematically, but donors' levels deeper than 0.1 eV were 0.3 eV from measured ones on average, and anion vacancies' 0.5 eV; it binds localised holes less deeply than our study in r²SCAN, by up to 2 eV in the widest gaps."}, "notes": ["At a charge of 0 or above, the vacancy's holes can bond the anions around it in many ways. So further starting structures brought those anions together, or moved one towards the empty site. The most promising new structures, if any, were also relaxed in r²SCAN, and count where it finds them clearly lower. A still lower one isn't ruled out.", "Each charge's spin was chosen at a k-point that splits degenerate levels, and in PBEsol unless another came close there, so a higher one may be the true one. Only the nearest neighbours are listed, so longer bonds may be left out.", "The remaining notes are on the crystal's structure and ground state.", "The gap in r²SCAN is typically 20 to 30% too narrow, by our tests."], "caution": "Some of these results are doubtful; see the notes after them.", "structure": {"cell": {"a": 8.409}, "sites": [["Ba", "8c", 0.25, 0.25, 0.25], ["Ca", "4a", 0, 0, 0], ["Te", "4b", 0.5, 0.5, 0.5], ["O", "24e", 0.2705, 0, 0]], "relaxed_in": "r²SCAN", "starting_structure": "a calculated one from the Materials Project"}, "values": {"host_band_gap_eV": 5.22, "stable_charges": [2, 1, -2], "transition_levels": [{"charges": "+2/+1", "above_valence_band_eV": 0.59, "below_conduction_band_eV": 4.63}, {"charges": "+1/-2", "above_valence_band_eV": 0.94, "below_conduction_band_eV": 4.28}]}, "ground_state": {"method": "r²SCAN", "program": "our DFT code", "energy_above_hull_meV_per_atom": 0, "magnetic_order": "none"}, "notes_on_the_results": {"notes": ["Charges from +2 to −2 were calculated, in a supercell of 60 atoms whose images lie 10.3 Å apart. There, at one mean-value k-point, away from Γ, VASP relaxed 27 defect structures with PBEsol, and then, with r²SCAN, the best at each charge that the defect held. A relaxation stops, often at its first step in the second functional, once it is predicted to gain under 4 meV more in the first or 8 meV in the second, and that gain is counted. One that runs out of steps may have up to 50 meV left. The size correction (after Kumagai and Oba) uses a static permittivity of 17.1.", "VASP then ran HSE06 on five of the defect's structures and on the perfect cell, with the atoms held. Those are the states that were stable in r²SCAN or might become so, and the hybrid hasn't tested any other charge. The valence-band top is the perfect cell's highest level, moved by r²SCAN's step from its k-point to the true top, and the gap of 5.2 eV is HSE06's by our DFT code. These values leave out spin–orbit coupling, which hardly changes the ground state's gap.", "A hybrid can put a charge's structures and spins in another order than r²SCAN does, and tends to favour bonds between anions. So any other one that r²SCAN had relaxed was to be repeated too, if by r²SCAN's differences of energy it would come within 0.2 eV of being stable in HSE06, or within 0.8 eV where it has more such bonds than r²SCAN's choice. That added one run, at a charge of +2, but that changes none of the stable states.", "As the Fermi level rises through the gap, the defect's charge goes from +2 to +1, then −2. (+2/+1) lies 0.59 eV above the valence-band top and 4.63 eV below the conduction-band bottom. (+1/−2) lies 0.94 eV above the valence-band top and 4.28 eV below the conduction-band bottom. It takes more than one electron at once (negative U), and there the charge 0 lies 0.53 eV higher and −1 lies 0.22 eV higher.", "At a charge of −2, its 6 nearest O (at first 2.27 Å away) move about 0.05 Å outwards. At a charge of +1, with one unpaired electron and 93% of the atoms' spin on two O, one O atom nearby moves 1.9 Å, and then has 1 O at 1.33 Å. At a charge of +2, with two unpaired electrons and 92% of the atoms' spin on two O, one O atom nearby moves 1.2 Å towards the site, and then has 1 O at 1.24 Å, while one other O atom moves 1.1 Å towards the site.", "At a charge of +2, HSE06 leaves a force of 2.3 eV/Å, net of any in the perfect cell, on an atom, so that state might gain up to some tenths of an eV by relaxing. With self-interaction taken out, the study in r²SCAN traps a hole 1.18 eV from the valence-band top, at a charge of −1. Methods can differ by half an eV or more on such a carrier, even on one structure.", "Where this defect's charge is +2 or +1, an atom has left its site, or a carrier lies some way off, so the defect has no clear centre. The size correction's point charge is then put at whichever of several places, among the defect's parts, makes the correction largest. One point charge describes so extended a defect only roughly, so those energies and their levels are less sure.", "HSE06 often makes so wide a gap too narrow, by a few tenths of an eV or, in the widest, by over 2 eV, so levels may lie further from one edge or both than is given, and one just inside the true gap may be missed."]}, "run_times": {"this_property": ["Our DFT code, HSE06 single point with band energies (10 atoms, 4×4×4 k-mesh, bands at 1 k-point): 30 s on 16 vCPUs (AMD EPYC).", "Our DFT code, r²SCAN single point with band energies (10 atoms, 5×5×5 k-mesh, bands at 4 k-points): 4 s on 4 vCPUs (AMD EPYC).", "Our DFT code, r²SCAN DFPT Γ-point phonons, permittivity and Born charges with their ground state (10 atoms, 4×4×4 k-mesh, further k-points of its own for the field's response): 63 s on 4 vCPUs (Intel Xeon Platinum 8488C).", "pydefect, finite-size charge corrections, 35 runs: 2 to 3 s each on 4 vCPUs, summing to 76 s.", "Its runs, timed or not, include those on the perfect crystal, and the semilocal search for the defect's structures."]}}